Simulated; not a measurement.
{"material": "amorphous Sn₄₀In₃₆Si₂₄ oxide", "nominal_atomic_percent": {"In": 12.77, "O": 64.54, "Si": 8.51, "Sn": 14.18}, "how_its_cells_were_made": "The learned potential PET-MAD-S 1.6 cooled 6 melts of about 99 atoms (starting temperature 3500 to 4300 K) at 77 to 95 K/ps, with its pressure corrected to DFT's, to 45% of their starting temperature, and then to 300 K in a few ps. VASP, in r²SCAN+rVV10 without spin, then relaxed each glass's atoms and volume at 0 K. Springs kept the hot anions from pairing. So fast a quench leaves more disorder than a real glass has, and the composition may really crystallise or unmix.", "cell": "Number 1 of 6. One cell's values scatter about the glass's.", "atoms_in_the_cell": {"In": 12, "O": 62, "Si": 8, "Sn": 14}, "structure": {"method": "A learned potential's quench, last relaxed in r²SCAN+rVV10 by our DFT code.", "cubic_cell_side_angstrom": 10.67, "positions_angstrom": {"In": [[7.83, 4.55, 4.02], [7.21, 10.04, 8.71], [2.48, 5.91, 10.58], [6.53, 6.94, 0.21], [9.92, 5.79, 10.44], [1.68, 2.74, 0.43], [3.07, 7.92, 5.06], [10.04, 3.23, 8.47], [4.14, 8.6, 8.62], [10.51, 9.93, 0.88], [3.35, 0.55, 3.18], [6.98, 2.75, 7.05]], "O": [[9.04, 3.7, 10.34], [9.11, 1.54, 4.47], [6.25, 1.03, 7.88], [9.0, 6.48, 8.62], [9.11, 9.78, 7.92], [3.44, 1.26, 7.12], [8.42, 6.63, 1.2], [8.13, 4.26, 7.93], [5.1, 2.01, 0.21], [7.26, 3.65, 2.1], [9.93, 8.36, 10.35], [6.55, 6.0, 7.08], [1.31, 1.96, 4.82], [10.65, 10.37, 3.35], [4.65, 10.37, 9.57], [0.31, 7.22, 6.83], [8.94, 7.74, 3.71], [1.04, 6.71, 9.21], [1.83, 5.7, 5.48], [5.26, 5.9, 1.57], [4.64, 3.53, 3.02], [7.83, 9.94, 5.13], [5.14, 8.43, 4.69], [4.67, 1.3, 4.48], [3.29, 5.25, 8.61], [3.09, 7.6, 7.11], [6.79, 6.3, 4.32], [1.66, 9.37, 1.6], [2.56, 1.47, 9.61], [0.99, 4.02, 7.2], [3.29, 4.13, 0.58], [6.71, 9.03, 10.48], [0.09, 3.45, 2.04], [0.8, 4.17, 9.87], [6.36, 3.3, 5.08], [10.07, 5.31, 3.61], [2.43, 9.9, 4.49], [3.42, 7.76, 2.71], [0.19, 9.88, 5.88], [5.28, 7.0, 9.28], [6.24, 4.69, 10.21], [0.22, 0.91, 10.3], [1.87, 1.53, 2.14], [3.54, 3.59, 5.28], [0.66, 1.44, 7.78], [8.72, 9.38, 1.86], [2.05, 4.67, 3.19], [8.87, 1.9, 7.23], [7.53, 0.89, 10.39], [9.37, 1.24, 1.89], [0.74, 5.95, 1.32], [1.4, 9.68, 8.74], [5.97, 8.92, 7.41], [8.48, 7.44, 6.43], [5.11, 3.35, 7.89], [4.18, 10.0, 1.64], [6.64, 8.13, 2.28], [4.07, 6.0, 4.51], [0.91, 7.92, 4.3], [3.3, 7.89, 0.05], [6.6, 0.75, 2.36], [8.97, 5.17, 5.84]], "Si": [[8.22, 5.81, 7.27], [0.57, 4.93, 2.56], [0.84, 9.55, 4.44], [3.09, 8.72, 1.43], [4.89, 2.87, 4.45], [1.26, 0.59, 9.06], [2.88, 4.93, 4.54], [8.26, 7.86, 2.28]], "Sn": [[8.2, 0.09, 3.28], [5.85, 0.01, 0.64], [4.51, 1.57, 8.79], [2.02, 2.43, 6.56], [1.8, 5.94, 7.48], [10.04, 6.79, 5.08], [5.26, 6.98, 3.21], [5.3, 5.21, 8.5], [9.29, 0.28, 6.25], [10.46, 8.31, 8.47], [6.71, 8.03, 5.82], [0.17, 1.8, 3.25], [8.17, 2.42, 0.79], [5.22, 3.9, 1.14]]}}, "density": {"method": "The volume that VASP's r²SCAN+rVV10 gave after the learned potential's quench.", "known_error": "It was 4% from the measured density (root mean square) in 45 oxide glasses and dense films.", "g_per_cm3": 5.82}, "thermal_conductivity": {"method": "Calculated by the harmonic theory of Allen and Feldman, in r²SCAN+rVV10 without spin, by our plane-wave PAW DFT code. That relaxed the cell's atoms again at its volume, to 0.003 eV/Å, and found its force constants by perturbation theory, at 500 eV and Γ. They were interpolated to 4×4×4 wavevectors, with the long-ranged forces of the Born charges. A mode's diffusivity sums its couplings to the others by the heat flux, and we gave that sum's delta function a Gaussian's standard deviation of 1.2 meV, which is four spacings of the lower half of the modes. The modes have Bose–Einstein statistics, and the structure is frozen at every temperature. Anharmonicity, the long free paths of sound waves, any electrons' heat and a film's interfaces are left out.", "known_error": "It usually reads low, and it failed its check on films. For about 55 bulk oxide glasses at room temperature, it gave a median 0.8 of the measured value, and 0.65 to 1.1 for eight in ten. About a quarter of those were measured as diffusivities, which we multiplied by our own heat capacities. For 19 oxide and nitride films the median was 0.8 too, but that range was 0.5 to 1.6, and it predicted the changes between one laboratory's films no better than assuming none. In–Zn and In–Ga–Zn oxides read 0.45 to 0.75, and no oxide of Hf or Zr could be checked. Other temperatures are nearly unchecked, and the cold values can be much lower still, as Si₃N₄'s was at 100 K.", "at_300_k_w_per_m_k": 0.688, "along_x_y_and_z_at_300_k_w_per_m_k": [0.698, 0.657, 0.711], "by_temperature_w_per_m_k": {"100 K": 0.403, "150 K": 0.52, "200 K": 0.598, "250 K": 0.651, "300 K": 0.688, "400 K": 0.735, "500 K": 0.761, "600 K": 0.777}}, "dielectric_response": {"method": "Perturbation theory in r²SCAN+rVV10 by our DFT code, on a shifted 2×2×2 mesh, with the ions' part from the harmonic modes at Γ. One soft mode can dominate that part in a cell.", "known_error": "These weren't themselves checked against measurements. In 356 oxide cells both constants were a median 2% above those of a method in VASP, whose static constant erred by about 25% against measured oxides. That one was 1.6 to 1.8 times too high for five of nine films with much La or Zr, and only 0.4 to 0.6 of the four highest measured constants, those of Nb₂O₅, SrTa₂O₆, LaLuO₃ and a bismuth borate.", "electronic_dielectric_constant": 3.91, "static_dielectric_constant": 17.9, "mean_born_charges_e": {"In": 3.37, "O": -1.99, "Si": 3.33, "Sn": 4.04}}, "run_times": ["r²SCAN+rVV10 relaxation, perturbation theory with a field and Allen–Feldman sums in our DFT code (96 atoms): 625 s on 16 vCPUs (AMD EPYC)."]}